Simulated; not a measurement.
{"formula": "Ag2Au9Sb", "space_group": "P4/mmm", "property": "relaxed structure and formation energy", "method": {"name": "r²SCAN", "program": "dft", "known_error": "On alloys and other crystals with few anions or none in our tests, it missed measured formation enthalpies by 0.05 eV per atom and volumes by 1.5% on average. Its competing phases and elements may have used any of our builds. Put on one zero, their energies agreed within 0.13 meV per atom in nine of ten, but about one magnetic run in fifty ended in another state."}, "notes": ["A learned potential took the relaxation's first steps, and DFT finished it. No distortion of lower symmetry was looked for, except any that an order of spins or orbitals brings, so the crystal may be unstable against one.", "The values with spin–orbit coupling rest on a further run, with no atom moved. All the others leave it out.", "The hull is built from a list of measured and predicted phases of these elements, in the same method. Most of those were relaxed by a learned potential and then loosely by DFT, which in a few left the potential's cell as it was.", "In our tests the cohesive energies of 22 transition metals missed by 0.4 eV per atom on average, and a compound carries its elements' errors in proportion.", "The states at the Fermi level are averaged over about 0.1 eV.", "A label such as Au1 counts that element's sites, in the structure's order.", "The formation energy is relative to fcc Ag, fcc Au and rhombohedral Sb.", "Our list of phases has no other structure of this formula, so none was compared."], "structure": {"cell": {"a": 4.157, "c": 12.581}, "sites": [["Ag", "2g", 0, 0, 0.339], ["Au", "1c", 0.5, 0.5, 0], ["Au", "2e", 0, 0.5, 0.5], ["Au", "2h", 0.5, 0.5, 0.3396], ["Au", "4i", 0, 0.5, 0.1775], ["Sb", "1a", 0, 0, 0]], "relaxed_in": "r²SCAN", "before_relaxation": {"source": "a calculated one from the Alexandria database", "space_group": "P4/mmm", "cell": {"a": 4.25, "c": 12.378}, "sites": [["Ag", "2g", 0, 0, 0.3387], ["Au", "1c", 0.5, 0.5, 0], ["Au", "2e", 0, 0.5, 0.5], ["Au", "2h", 0.5, 0.5, 0.3381], ["Au", "4i", 0, 0.5, 0.1753], ["Sb", "1a", 0, 0, 0]]}}, "values": {"formation_energy_eV_per_atom": 0.004, "energy_above_hull_meV_per_atom": 52, "cohesive_energy_eV_per_atom": 3.25, "band_gap_eV": 0.0, "states_at_fermi_level_per_eV_per_atom": 0.28, "unenhanced_sommerfeld_coefficient_mJ_per_K2_per_mol_of_atoms": 0.65, "density_g_per_cm3": 16.12, "volume_Å3_per_atom": 18.12, "magnetic_order": "none", "formation_energy_with_spin_orbit_eV_per_atom": 0.012, "band_gap_with_spin_orbit_eV": 0.0, "states_at_fermi_level_with_spin_orbit_per_eV_per_atom": 0.29, "dimensions_of_bonding": 3, "is_polar": false, "nearest_neighbours_Å": {"Ag–Au": 2.9, "Au–Au": 2.9, "Au–Sb": 2.94}, "neighbours": {"Ag": "12 Au (4 at 2.90, 4 at 2.91 and 4 at 2.94 Å) [cuboctahedron]", "Au1": "4 Sb at 2.94 Å and 8 Au at 3.05 Å [cuboctahedron]", "Au2": "8 Au (4 at 2.90 and 4 at 2.94 Å) and 4 Ag at 2.90 Å [cuboctahedron]", "Au3": "8 Au (4 at 2.90 and 4 at 2.91 Å) and 4 Ag at 2.94 Å [cuboctahedron]", "Au4": "2 Ag at 2.91 Å, 8 Au (2 at 2.91, 4 at 2.94 and 2 at 3.05 Å) and 2 Sb at 3.05 Å [cuboctahedron]", "Sb": "12 Au (4 at 2.94 and 8 at 3.05 Å) [cuboctahedron]"}, "lowest_mixture_of_other_formulas": [{"formula": "AgAu3", "space_group": "Pm-3m", "share_of_atoms": 0.5, "formation_energy_eV_per_atom": -0.06, "structure_is_from": "the Materials Project"}, {"formula": "AgAu8", "space_group": "I4/mmm", "share_of_atoms": 0.375, "formation_energy_eV_per_atom": -0.028, "structure_is_from": "Alexandria"}, {"formula": "AuSb2", "space_group": "Pa-3", "share_of_atoms": 0.125, "formation_energy_eV_per_atom": -0.059, "structure_is_from": "the Materials Project"}], "energy_above_that_mixture_meV_per_atom": 52}, "notes_on_the_results": {"notes": ["No lower state came from starting with parallel spins."]}, "run_times": {"relaxation_and_ground_state": ["The learned potential PET-MAD, first guess at the structure, which DFT may not use (12 atoms): 16 s on 4 vCPUs (AMD EPYC).", "r²SCAN single point, 5 runs (12 atoms): from 13 s (50 k-points, spin-polarised) to 29 s (392 k-points) on 4 vCPUs (Intel Xeon), summing to 99 s.", "r²SCAN relaxation (12 atoms, 243 k-points, 6 steps): 11 s on 16 vCPUs (Intel Xeon).", "r²SCAN single point with band energies (12 atoms, 196 k-points, bands at 121 k-points): 8 s on 16 vCPUs (AMD EPYC).", "r²SCAN single point with density of states (12 atoms, 147 k-points, 1,176-point k-mesh for the density of states): 17 s on 16 vCPUs (Intel Xeon).", "r²SCAN+SOC single point with density of states (12 atoms, 147 k-points, 1,176-point k-mesh for the density of states): 24 s on 16 vCPUs (AMD EPYC).", "Together these used 24 vCPU-minutes."]}}